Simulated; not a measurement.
{"formula": "Ta2Nb10RuAu3", "space_group": "Pmmm", "property": "orbital make-up of the electronic states", "method": {"name": "r²SCAN, with Löwdin's projections of the states", "program": "our DFT code", "known_error": "In our tests on 61 crystals, our DFT code and VASP agreed within 0.05 eV on a centre and 1 point on a share nine times in ten, but another choice of orbitals often changes a share by 10 to 60% of itself, and typically moves a centre by 0.1 eV, or by 0.3 for an early metal's d and 0.7 for a metal's p."}, "notes": ["Our DFT code projects the states on free atoms' orbitals, made orthogonal by Löwdin's method, and our own script averages over energy, so counts and shares are approximate.", "A shell's centre is the mean energy of the middle 80% of its filled states, over all its element's atoms, and its marks are the means around their 10% and 90% points. Its count includes its share of the bonds, so a formally empty shell has one too.", "Energies are from the Fermi level, and states are counted down to −12 eV, or −17 for Ta 5d and Nb 4d. A shell may have gaps between its marks, so its centre is a mean and needn't be a level. Weight in a distant band can pull a mark far out, and the centre too.", "Densities of states are of both spins, and are converged to about 5%, except beside narrow peaks and in dips. Those at the Fermi level are averaged over about 0.1 eV, so beside a steep edge they take in its tail.", "The rest of the states lies in shells that aren't named, such as most elements' outer s, or in no orbital, as between the atoms. Most metals' empty p shells aren't projected on, so their neighbours' counts and shares take in part of that weight.", "These states are calculated without spin–orbit coupling, which would split Au 5d and Ta 5d."], "structure": {"cell": {"a": 5.181, "b": 5.191, "c": 10.444}, "sites": [["Ta", "2q", 0, 0, 0.1237], ["Nb", "2k", 0.255, 0.5, 0], ["Nb", "2l", 0.249, 0.5, 0.5], ["Nb", "2q", 0, 0, 0.3759], ["Nb", "4v", 0.5, 0.245, 0.2448], ["Ru", "1b", 0.5, 0, 0], ["Au", "1d", 0.5, 0, 0.5], ["Au", "2r", 0, 0.5, 0.2491]], "relaxed_in": "r²SCAN", "starting_structure": "a calculated one, made by putting other elements into a structure from the Materials Project or the Crystallography Open Database and relaxing it with the learned potential PET-OMat"}, "values": {"filled_shells": {"Ta 5d": {"electrons_per_atom": 3.9, "centre_eV": -2.24, "lower_mark_eV": -4.8, "upper_mark_eV": -0.6}, "Nb 4d": {"electrons_per_atom": 4.3, "centre_eV": -2.15, "lower_mark_eV": -5.1, "upper_mark_eV": -0.5}, "Ru 4d": {"electrons_per_atom": 7.2, "centre_eV": -2.82, "lower_mark_eV": -4.0, "upper_mark_eV": -1.1}, "Au 5d": {"electrons_per_atom": 9.4, "centre_eV": -5.8, "lower_mark_eV": -6.2, "upper_mark_eV": -4.1}}, "states_at_the_fermi_level_per_eV_per_atom": 1.14, "mean_states_per_eV_per_atom_in_ranges_from_the_fermi_level": {"−1.5 to 0 eV": 0.89, "−0.3 to 0 eV": 0.75, "0 to 0.3 eV": 1.26, "0 to 1.5 eV": 0.83}, "shares_at_the_fermi_level_percent": {"Nb 4d": 72, "Ta 5d": 12, "Au 5d": 5, "Ru 4d": 2, "the rest": 8}, "states_at_the_fermi_level_per_eV_per_atom_of_its_element": {"Ta 5d": 1.14, "Nb 4d": 1.32, "Ru 4d": 0.4, "Au 5d": 0.29}}, "ground_state": {"method": "r²SCAN", "program": "our DFT code", "energy_above_hull_meV_per_atom": 17, "magnetic_order": "none"}, "notes_on_the_results": {"notes": ["Within 1.5 eV of the Fermi level the density of states, per eV and atom and averaged over about 0.1 eV, is highest (1.32) at +0.10 eV. It stays above half of that from −0.18 to +0.97 eV. Within 1.5 eV of the Fermi level it is lowest (0.45) at +1.35 eV."]}, "run_times": {"this_property": ["Our DFT code, r²SCAN single point with density of states (16 atoms, 196 k-points, 1,183-point k-mesh for the density of states): 86 s on 16 vCPUs (Intel Xeon)."]}}